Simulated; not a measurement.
{"formula": "C17H12N2", "space_group": "P-1", "property": "band gap", "method": {"name": "HSE06, without phonons or spin–orbit coupling, but for the values that name the coupling", "program": "dft", "known_error": ""}, "notes": ["Coordinates of k are in the reciprocal axes of the conventional cell."], "structure": {"cell": {"a": 6.454, "b": 10.156, "c": 10.58, "alpha": 64.49, "beta": 83.04, "gamma": 75.68}, "sites": [["C", "2i", 0.0401, 0.3269, 0.0132], ["C", "2i", -0.0007, 0.2549, 0.4135], ["C", "2i", 0.0793, 0.1637, 0.0313], ["C", "2i", 0.1828, 0.2015, 0.4974], ["C", "2i", 0.2237, 0.1703, 0.9004], ["C", "2i", 0.2314, 0.0859, 0.1513], ["C", "2i", 0.28, 0.3279, 0.0081], ["C", "2i", 0.2739, 0.9422, 0.2513], ["C", "2i", 0.2428, 0.053, 0.5885], ["C", "2i", 0.2383, 0.4591, 0.3994], ["C", "2i", 0.3056, 0.3051, 0.4873], ["C", "2i", 0.3582, 0.1887, 0.1366], ["C", "2i", 0.3568, 0.2857, 0.8825], ["C", "2i", 0.4511, 0.8951, 0.3393], ["C", "2i", 0.4229, 0.0014, 0.6739], ["C", "2i", 0.4741, 0.852, 0.7768], ["C", "2i", 0.5138, 0.7444, 0.4336], ["H", "2i", 0.0397, 0.5939, 0.0848], ["H", "2i", 0.0459, 0.6554, 0.8983], ["H", "2i", 0.0602, 0.8833, 0.9572], ["H", "2i", 0.1241, 0.2093, 0.8095], ["H", "2i", 0.1831, 0.8613, 0.2611], ["H", "2i", 0.1485, 0.9746, 0.5975], ["H", "2i", 0.322, 0.4292, -0.0013], ["H", "2i", 0.3234, 0.0605, 0.9168], ["H", "2i", 0.3187, 0.3859, 0.785], ["H", "2i", 0.3768, 0.775, 0.7862], ["H", "2i", 0.4207, 0.6662, 0.4408], ["H", "2i", 0.4709, 0.7584, 0.1169], ["N", "2i", 0.1496, 0.6977, 0.6566], ["N", "2i", 0.1822, 0.5855, 0.3298]], "relaxed_in": "r²SCAN+rVV10", "starting_structure": "a measured one from the Crystallography Open Database"}, "values": {"band_gap_eV": 3.55, "gap_type": "indirect", "valence_top_at": "zone-boundary point k = (0, 0.5, 0)", "conduction_bottom_at": "zone-boundary point k = (0.5, 0.5, 0)", "least_direct_gap_eV": 3.64, "least_direct_gap_at": "zone-boundary point k = (0, 0, 0.5)", "band_gap_with_spin_orbit_eV": 3.55}, "ground_state": {"method": "r²SCAN+rVV10", "program": "dft", "energy_above_hull_meV_per_atom": 217, "band_gap_eV": 2.9, "magnetic_order": "none"}, "notes_on_the_results": {"notes": ["Spin–orbit coupling doesn't change the gap in r²SCAN on this structure, and so is taken not to change HSE06's.", "The remaining notes are on the crystal's structure and ground state.", "Its volume ends 7% smaller and its cell's c ends 7% shorter than in the measured structure from which it began. The calculation leaves out thermal and zero-point expansion."]}, "run_times": {"this_property": ["HSE06 single point with band energies (62 atoms, 18 k-points, bands at 6 k-points): 41 s on 32 vCPUs (AMD EPYC).", "r²SCAN single point, 2 runs (62 atoms): 9 s (24 k-points) and 19 s (72 k-points) on 16 vCPUs (AMD EPYC).", "r²SCAN single point with band energies, 2 runs (62 atoms, 24 k-points): 16 s (bands at 30 k-points) and 21 s (bands at 54 k-points) on 16 vCPUs (AMD EPYC).", "r²SCAN+SOC single point with band energies (62 atoms, 24 k-points, with a search for the band edges over many further k-points): 40 s on 16 vCPUs (AMD EPYC).", "Together these used 50 vCPU-minutes.", "Of these, the runs added for a study of the band edges with spin–orbit coupling (methods run: r²SCAN, r²SCAN+SOC) used 28 vCPU-minutes.", "A calculation may also rest on runs that weren't added for it."]}}